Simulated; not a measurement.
{"formula": "Nb2B3", "space_group": "Cmcm", "property": "barrier to an atom's migration", "of": {"atom": "B", "mechanism": "vacancy", "path": "the easiest that leads in all three directions"}, "method": {"name": "r²SCAN in a supercell, on paths from nudged elastic bands in the learned potential PET-MAD", "program": "The DFT code, with UPET 0.3.1 and ASE 3.30 for the paths"}, "notes": ["The barrier is the least energy, above the lowest form of one isolated vacancy, at which the hops that were found join into one network in three directions. The energy to make the vacancy, its binding to other defects, and zero-point motion are left out.", "The supercell has 90 atoms and repeats every 9.4 Å, with the crystal's lattice held. The vacancy is neutral, since the crystal is a metal.", "The potential's own figures and the size corrections come from structures that the learned potential PET-MAD relaxed and DFT didn't. The potential was trained on r²SCAN.", "Each energy has its own size correction, for the strain between the defect and its periodic copies, which the potential finds in a cell of 270 atoms.", "An element's sites are numbered in the order in which the structure lists them.", "The search follows a limited number of forms and hops, and can miss a lower path.", "Fixed settings of the search for hops, unless a run says otherwise: BFGS relaxes the defect's forms to 0.015 eV/Å or for 150 steps, whichever comes first. Each hop is first relaxed halfway along, in up to 5 of the roomiest ways past the atoms in between. Only hops that may bear on a barrier, and a few more, get a band, by one of those ways. Another way gets one only if its middle lies below that band's top, so a lower way can be missed. A band starts with 5 to 9 images between its ends, and has springs of 1 eV/Å² and the improved tangent. FIRE moves it to 0.3 eV/Å or for 25 steps, and then, with its top image climbing and looser limits for the others, to 0.04 eV/Å or for 80 steps. A band that passes a resting place is split there. A top image that hasn't settled is then moved on its own, by BFGS. A hop is given up if its ends relax to other places, if over 0.12 eV/Å is left on its top image, or if an atom jumps over 2.2 Å between images. In a larger cell BFGS relaxes each form and saddle to 0.01 eV/Å or for 110 steps, with a saddle kept from moving along its band. Any band still running 120 minutes into the search is stopped, and so is any relaxation at 180 minutes.", "Fixed settings of DFT's correction of a hop: it takes up to 10 quasi-Newton steps, which start from the potential's force constants and move no atom over 0.2 Å. They end once the next is predicted to change the energy by under 0.02 eV, or 0.06 after the last that is allowed, and that change is added. A saddle whose first forces reach 0.15 eV/Å (rms) is also tested by a step off it, if any step is left."], "caution": "Some of these results are doubtful; see the notes after them.", "values": {"barrier_in_all_three_directions_eV": 6.57, "hops_calculated_in_DFT": [{"between": "B1 and B3", "length_Å": 4.58, "direction": "along ⟨210⟩", "saddle_above_the_lowest_form_eV": 6.57}], "neighbours_of_the_moving_atom": {"at_the_limiting_saddle": "4 Nb at 2.00 to 2.06 Å and 3 B at 2.15 to 2.34 Å", "nearest_other_atom_there": "B at 3.38 Å", "nearest_Nb_there_had_they_not_moved": "1.78 to 1.94 Å", "nearest_Nb_when_it_is_on_its_lattice_site": "7 at 2.39 to 2.58 Å"}, "size_correction_in_the_barrier_eV": -0.04, "by_the_learned_potential_alone": {"barrier_in_all_three_directions_eV": 6.4, "energies_along_the_limiting_hop_without_size_correction_eV": [0.51, 3.62, 5.87, 6.44, 6.06, 5.16, 4.89, 5.39, 3.93, 1.62, 1.12], "limiting_hop_bows_by_Å": 1.0}}, "structure": {"cell": {"a": 3.308, "b": 19.487, "c": 3.128}, "sites": [["Nb", "4c", 0, 0.0689, 0.25], ["Nb", "4c", 0, 0.7975, 0.25], ["B", "4c", 0, 0.3844, 0.25], ["B", "4c", 0, 0.477, 0.25], ["B", "4c", 0, 0.6652, 0.25]], "relaxed_in": "r²SCAN", "starting_structure": "a calculated one from the Materials Project"}, "ground_state": {"method": "r²SCAN", "program": "dft", "energy_above_hull_meV_per_atom": 0, "magnetic_order": "none"}, "notes_on_the_results": {"notes": ["As the potential relaxes it, without DFT, the vacancy is lowest at B2. It is 0.51 eV higher at B1 and 1.12 eV higher at B3.", "The path also needs 3 other kinds of hop, with lower saddles, which this calculation left to the potential.", "In the potential, and before any correction for the cell's size, the limiting hop has a resting place on the way, 1.55 eV below the saddle.", "On the potential's vacancy and saddle, r²SCAN found forces of 0.17 eV/Å (rms). Relaxing them in r²SCAN moved atoms by up to 0.07 Å. That took 1 step for the vacancy and 1 step for the saddle.", "Of 21 candidate hops, the potential has a finished band for 8. With no correction for the cell's size, it has the limiting hop's top at 6.44 eV. The lowest hops that this calculation left to the potential are one from B2 to B2, of 1.80 Å in the bc plane, with its top at 1.85 eV; one from B2 to B1, of 1.81 Å along b, at 2.20 eV; one from B1 to B3, of 1.84 Å in the bc plane, at 2.71 eV.", "The easiest path, which crosses the crystal along c, takes 1.43 eV, by a calculation that rests partly on structures which only the potential relaxed.", "The potential's own barrier is rough, as any over 3 eV is, since a potential learns few cells that are so squeezed.", "In the supercell the potential has 1.85 eV for the saddle that limits its own easiest path, and on the same structures, with no atom moved, a second potential, PET-OMat, has 1.44 eV."]}, "run_times": {"this_property": ["The learned potential PET-MAD, relaxations and nudged elastic bands for a vacancy's hops, then single points of the smaller cell in PET-OMat (89 atoms, at least 8 paths, minima and saddles relaxed again with 269 atoms): 65 min on 16 vCPUs (Intel Xeon).", "The learned potential PET-MAD, finite-difference Hessian to precondition DFT's steps, 2 runs (89 atoms): 84 s to 1.9 min each on 4 vCPUs (AMD EPYC).", "r²SCAN single point, 5 runs (89 atoms, 72 k-points): 68 s to 2.6 min each on 16 vCPUs (AMD EPYC), summing to 8.7 min.", "Together these used 20 vCPU-hours."]}}